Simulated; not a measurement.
{"formula": "La3CoAl2O9", "space_group": "P-3m1", "property": "electric field gradients and quadrupole couplings", "method": {"name": "r²SCAN+U (U = 2.3 eV on Co)", "program": "dft", "known_error": "In our tests on 74 crystals, none a known magnet or with a U, 83 quadrupole couplings lay typically 10% from the measured ones, but small ones can be far off, and in four salts with nearly degenerate d orbitals Fe's Mössbauer splittings were mostly 1.6 to 3 times too large."}, "notes": ["The gradients are for atoms at rest. Vzz is the tensor's principal value of largest size. A coupling is the size of eQVzz/h, for the isotope's tabulated quadrupole moment Q (Stone, IAEA, INDC(NDS)-0833, 2021). A site's number counts its element's sites in the structure's order.", "The remaining notes are on the crystal's structure and ground state.", "In a compound of low-spin Fe, Co or Ni without moments, the gap in r²SCAN+U can be too wide as well as too narrow."], "structure": {"cell": {"a": 5.355, "c": 6.561}, "sites": [["La", "1a", 0, 0, 0], ["La", "2d", "1/3", "2/3", 0.3386], ["Co", "1b", 0, 0, 0.5], ["Al", "2d", "1/3", "2/3", 0.8378], ["O", "3e", 0.5, 0, 0], ["O", "6i", 0.1676, 0.8324, 0.6678]], "relaxed_in": "r²SCAN+U (U = 2.3 eV on Co)", "starting_structure": "a calculated one from the Alexandria database"}, "values": {"sites": {"La1": {"Vzz_1e21_V_per_m2": -0.159, "asymmetry": 0.0, "isotope": "139La", "quadrupole_coupling_size_MHz": 0.793, "highest_NQR_line_MHz": 0.17}, "La2": {"Vzz_1e21_V_per_m2": 0.13, "asymmetry": 0.0, "isotope": "139La", "quadrupole_coupling_size_MHz": 0.648, "highest_NQR_line_MHz": 0.139}, "Co": {"Vzz_1e21_V_per_m2": 0.167, "asymmetry": 0.0, "isotope": "59Co", "quadrupole_coupling_size_MHz": 1.69, "highest_NQR_line_MHz": 0.363}, "Al": {"Vzz_1e21_V_per_m2": 0.054, "asymmetry": 0.0, "Vzz_axis": "along c", "isotope": "27Al", "quadrupole_coupling_size_MHz": 0.191, "highest_NQR_line_MHz": 0.057}, "O1": {"Vzz_1e21_V_per_m2": 2.01, "asymmetry": 0.04, "isotope": "17O", "quadrupole_coupling_size_MHz": 1.25, "highest_NQR_line_MHz": 0.374}, "O2": {"Vzz_1e21_V_per_m2": 6.37, "asymmetry": 0.01, "isotope": "17O", "quadrupole_coupling_size_MHz": 3.94, "highest_NQR_line_MHz": 1.18}}}, "ground_state": {"method": "r²SCAN+U", "program": "dft", "energy_above_hull_meV_per_atom": 3, "magnetic_order": "none"}, "notes_on_the_results": {"notes": ["By Löwdin's projections, Al's p orbital along the axis of Vzz holds 0.46 electrons, and the two across it 0.46 each on average. These counts move charge from anions to cations, so they compare only between sites with like neighbours, and to about 0.03 electron. In our tests an imbalance of under 0.2 electron followed the gradient poorly."]}, "run_times": {"this_property": ["r²SCAN+U single point with electric field gradients (15 atoms, 288 k-points): 18 s on 4 vCPUs (AMD EPYC).", "r²SCAN+U single point (15 atoms, 288 k-points): 21 s on 4 vCPUs (AMD EPYC).", "Together these used 2.6 vCPU-minutes."]}}